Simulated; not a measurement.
{"material": "amorphous SiO₂/largely crystalline HfO₂ with an oxide layer of 75% Pa and 25% In", "family": "dipole layers between amorphous silica and largely crystalline hafnia", "design": {"dopant": "In", "codopant": "Pa", "share": 75}, "added_cations_1e14_per_cm2": {"In": 1.81, "Pa": 5.44}, "method": "Learned potentials made this structure. NEP89 quenched the two films, and PET-MAD relaxed them, and then, with every mass set to 25 u, melted the middle of the stack at 5000 K, held it at 3200 K for 4.5 ps, cooled it to 1400 K in 9 ps and then to 100 K, and relaxed it. r²SCAN at 500 eV (PAW, Γ point, dipole correction) then relaxed it for up to 12 steps, towards 0.12 eV/Å. Atoms tagged 0 stayed where the potentials put them, and those tagged 2 moved as one body. The undoped stacks' and crystalline oxides' values were calculated beforehand in the DFT code, with the same PAW files. A threshold shift is the vacuum step of a blank, which is the same stack with a layer of HfO₂, less this stack's.", "check_against_measurements": "This method missed its check: for six elements, differences between mean shifts were 0.32 V off, where 0.25 was allowed and predicting no change gives 0.44. That supports a large change's direction, and not its size. The other quantities are unchecked. No measured shift was compared for In. No measured shift was compared for Pa.", "limits": "There is no silicon channel, gate metal or fixed charge, and the layer was put at the interface by hand. The potentials have no explicit long-range electrostatics. PET-MAD's energies favour large dipoles more than r²SCAN's do, so it probably exaggerates differences between layers. The slab's free faces can set its gap. The melt's height is fixed by an assumed volume for each oxide, which the added thickness mostly repeats.", "note": "This is one small glass. Its step scatters from glass to glass by 0.6 to 1.2 V, depending on the layer, so only the mean of many is a prediction. A state's shares are as the DFT code divides it among the atoms, and another division would give other shares.", "zero_of_the_shifts": "The blank only adds HfO₂ to HfO₂, which should shift nothing, yet its vacuum step lies 0.26 ± 0.05 V from that of the stack with no layer, for an unknown cause. So the zero of these shifts is unsure by about that much, and those from the blank were mostly more negative than the measured ones. This layer's mean shift is negative from the blank and positive from the stack with no layer, so the calculation doesn't show which way it moves a threshold.", "threshold_shift_of_all_cells_V": {"mean": -0.176, "standard_error": 0.06, "cells": 127, "mean_from_the_stack_with_no_layer": 0.085}, "r2SCAN": {"vacuum_step_hafnia_less_silica_eV": -1.997, "slab_gap_eV": 2.709, "highest_filled_state_shares": {"O": 0.95, "Si": 0.04, "Hf": 0.0, "Pa": 0.0, "In": 0.01}, "lowest_empty_state_shares": {"O": 0.12, "Si": 0.0, "Hf": 0.01, "Pa": 0.87, "In": 0.0}, "threshold_shift_V": 0.426, "largest_force_left_eV_per_angstrom": 0.594, "dopants": {"In": {"effective_coordination_number": 4.34, "oxygen_bond_angstrom": 2.098, "share_of_its_oxygens_on_Si": 0.56, "share_of_its_oxygens_on_Hf": 0.33}, "Pa": {"effective_coordination_number": 5.84, "oxygen_bond_angstrom": 2.208, "share_of_its_oxygens_on_Si": 0.19, "share_of_its_oxygens_on_Hf": 0.7}}, "Si_O_Si_bridges": 42, "oxygens_on_one_Si": 12, "O_O_bonds": 0}, "structure_from_the_learned_potentials": {"cell_angstrom": [10.5, 10.5, 29.0], "elements": "O Si Si O O Si Si O O Si O O O O O O Si Si O O O O O Si O O O O O Si O O Si Si Si O O O O O Si O Si O O Si O Si O O O O O O Si Si Si O Si O Si O O O O O Si Si Si O O O O O O O Hf O O Hf Hf O Hf O Hf O O Hf O O O Hf O O Hf O Hf O O Hf O O O O Hf O O O Hf Hf O O O Hf O Hf O Hf O O O Hf O Hf O Hf O O O Hf O O Hf O O Hf O Hf O O O Hf O O O Pa O O O O O O Pa O Pa Pa O O In O O O Pa O O In O Pa O O", "tags": "01110110100100100000110011110000010110001101001101000110001101001101100012212112121121211212222111121122221221122221211121122112121112212211212211111111111111111111111111", "positions_angstrom": [[3.617, 1.126, 7.145], [9.731, 2.856, 10.63], [6.811, 2.724, 11.402], [7.366, 0.658, 9.477], [2.63, 7.328, 5.318], [5.773, 5.588, 12.038], [2.204, 2.525, 11.156], [6.095, 4.151, 5.555], [6.622, 6.8, 12.704], [1.507, 3.139, 5.941], [9.418, 0.23, 5.772], [1.975, 8.13, 9.829], [2.141, 4.634, 5.702], [0.182, 6.115, 5.764], [6.175, 2.964, 9.928], [10.441, 2.784, 5.608], [6.279, 2.517, 5.745], [1.749, 6.162, 6.094], [7.219, 9.412, 6.624], [8.988, 1.961, 7.695], [0.497, 6.071, 10.441], [6.431, 4.127, 12.163], [2.459, 2.173, 5.044], [8.832, 9.543, 6.724], [4.481, 5.342, 13.062], [4.854, 8.707, 10.807], [6.926, 5.393, 14.88], [3.11, 3.842, 11.497], [9.32, 8.074, 6.328], [2.61, 7.685, 8.414], [4.846, 8.746, 6.085], [6.202, 2.205, 7.344], [6.778, 5.261, 6.546], [2.76, 6.357, 18.878], [9.443, 6.507, 6.7], [9.884, 1.408, 9.943], [10.37, 0.387, 15.676], [1.699, 2.822, 7.536], [9.465, 6.393, 8.331], [7.808, 2.2, 5.294], [8.018, 7.413, 12.029], [5.504, 6.127, 10.539], [3.26, 8.761, 5.861], [8.492, 6.364, 10.884], [5.09, 1.649, 5.029], [9.194, 1.832, 6.07], [2.713, 1.87, 9.735], [1.399, 7.25, 11.072], [9.324, 9.931, 8.223], [9.348, 4.146, 9.707], [3.969, 6.852, 8.727], [2.619, 8.9, 7.339], [6.53, 4.688, 8.045], [4.518, 3.192, 16.779], [2.895, 5.027, 12.588], [3.077, 2.262, 8.172], [6.088, 8.315, 6.991], [6.265, 6.781, 6.501], [9.555, 5.747, 9.808], [8.457, 2.708, 11.657], [3.602, 1.123, 5.514], [2.061, 4.554, 13.872], [8.343, 5.433, 6.201], [1.749, 6.509, 7.702], [7.834, 8.874, 11.505], [8.803, 7.382, 13.485], [5.746, 3.326, 8.422], [8.818, 0.829, 8.871], [5.084, 7.52, 9.747], [5.972, 8.356, 8.624], [3.092, 10.142, 5.011], [4.138, 3.494, 8.272], [4.026, 1.048, 18.169], [0.342, 8.049, 21.965], [0.39, 9.8, 23.92], [9.174, 5.552, 19.358], [1.756, 9.799, 22.445], [9.037, 8.578, 15.784], [10.369, 2.42, 14.0], [7.005, 2.792, 22.464], [7.975, 7.013, 18.709], [5.594, 1.047, 21.975], [1.373, 5.112, 15.811], [9.267, 8.394, 18.704], [9.597, 4.543, 23.556], [6.688, 2.893, 15.266], [8.449, 9.796, 23.985], [8.161, 2.298, 18.598], [6.274, 1.374, 12.101], [8.116, 4.542, 22.177], [1.39, 7.094, 14.943], [7.005, 6.293, 22.463], [3.192, 9.797, 23.98], [8.451, 6.296, 23.985], [1.756, 2.798, 22.443], [6.657, 9.843, 20.375], [5.342, 8.302, 19.919], [1.624, 2.808, 20.284], [7.042, 4.135, 18.135], [7.008, 9.794, 22.459], [9.366, 0.595, 18.639], [8.782, 2.568, 16.718], [5.635, 2.792, 23.936], [5.59, 4.542, 21.977], [1.755, 6.299, 22.445], [2.871, 8.049, 22.161], [4.398, 2.868, 19.862], [8.12, 8.044, 22.172], [9.595, 8.045, 23.555], [5.74, 4.416, 19.753], [6.534, 6.323, 20.253], [5.591, 8.038, 21.977], [8.45, 2.792, 23.989], [9.597, 1.045, 23.554], [5.636, 6.29, 23.936], [9.962, 9.59, 17.318], [0.34, 4.547, 21.964], [5.418, 1.013, 19.865], [9.598, 2.842, 19.886], [3.451, 7.825, 19.051], [0.392, 2.798, 23.921], [2.692, 9.893, 18.56], [3.919, 9.543, 16.755], [4.338, 4.546, 23.558], [5.634, 9.794, 23.926], [0.225, 4.571, 19.847], [1.726, 6.056, 20.122], [2.874, 1.046, 22.159], [1.153, 4.254, 18.058], [4.338, 8.045, 23.558], [9.506, 10.335, 13.282], [7.156, 0.209, 15.234], [0.38, 1.161, 19.882], [2.869, 4.551, 22.161], [0.391, 6.296, 23.922], [7.375, 7.366, 15.082], [0.344, 1.052, 21.963], [4.34, 1.045, 23.556], [6.865, 2.691, 20.305], [4.155, 9.958, 20.056], [8.122, 1.044, 22.169], [8.082, 4.445, 16.26], [3.193, 2.797, 23.972], [3.193, 6.299, 23.977], [6.566, 1.1, 18.122], [3.412, 7.858, 15.742], [1.328, 9.018, 17.329], [7.927, 6.439, 16.828], [4.003, 1.334, 14.793], [9.941, 4.926, 15.729], [3.986, 5.239, 18.951], [1.533, 1.136, 18.193], [8.71, 1.38, 14.51], [0.697, 3.138, 11.207], [1.789, 1.488, 14.49], [0.119, 8.75, 14.09], [2.274, 1.507, 12.418], [3.761, 5.799, 15.601], [5.106, 4.347, 15.033], [2.137, 6.414, 17.378], [0.623, 8.212, 12.085], [6.271, 8.063, 18.266], [2.869, 2.96, 18.191], [2.54, 6.452, 11.913], [1.48, 9.986, 20.231], [6.36, 10.135, 10.913], [2.035, 9.759, 14.417], [5.422, 1.147, 16.213], [5.513, 7.993, 15.173], [1.966, 3.044, 15.995]]}, "structure_after_r2SCAN": {"cell_angstrom": [10.5, 10.5, 29.0], "elements": "O Si Si O O Si Si O O Si O O O O O O Si Si O O O O O Si O O O O O Si O O Si Si Si O O O O O Si O Si O O Si O Si O O O O O O Si Si Si O Si O Si O O O O O Si Si Si O O O O O O O Hf O O Hf Hf O Hf O Hf O O Hf O O O Hf O O Hf O Hf O O Hf O O O O Hf O O O Hf Hf O O O Hf O Hf O Hf O O O Hf O Hf O Hf O O O Hf O O Hf O O Hf O Hf O O O Hf O O O Pa O O O O O O Pa O Pa Pa O O In O O O Pa O O In O Pa O O", "tags": "01110110100100100000110011110000010110001101001101000110001101001101100012212112121121211212222111121122221221122221211121122112121112212211212211111111111111111111111111", "positions_angstrom": [[3.617, 1.126, 7.145], [9.83, 2.852, 10.604], [6.933, 2.656, 11.334], [7.456, 0.709, 9.584], [2.63, 7.328, 5.318], [6.045, 5.558, 11.833], [2.317, 2.584, 11.067], [6.095, 4.151, 5.555], [6.817, 6.7, 12.638], [1.507, 3.139, 5.941], [9.418, 0.23, 5.772], [1.984, 8.182, 9.81], [2.141, 4.634, 5.702], [0.182, 6.115, 5.764], [6.197, 2.939, 9.913], [10.441, 2.784, 5.608], [6.279, 2.517, 5.745], [1.749, 6.162, 6.094], [7.219, 9.412, 6.624], [8.988, 1.961, 7.695], [0.659, 5.993, 10.345], [6.764, 4.141, 12.01], [2.459, 2.173, 5.044], [8.832, 9.543, 6.724], [4.732, 5.263, 12.804], [4.889, 8.639, 10.842], [7.17, 5.952, 15.209], [3.21, 3.93, 11.244], [9.32, 8.074, 6.328], [2.61, 7.685, 8.414], [4.846, 8.746, 6.085], [6.202, 2.205, 7.344], [6.778, 5.261, 6.546], [3.484, 6.773, 18.588], [9.443, 6.507, 6.7], [9.999, 1.431, 9.874], [10.926, 0.724, 15.442], [1.699, 2.822, 7.536], [9.465, 6.393, 8.331], [7.808, 2.2, 5.294], [8.148, 7.513, 12.146], [5.698, 6.11, 10.372], [3.26, 8.761, 5.861], [8.757, 6.516, 10.988], [5.09, 1.649, 5.029], [9.194, 1.832, 6.07], [2.749, 1.808, 9.705], [1.49, 7.205, 11.004], [9.324, 9.931, 8.223], [9.346, 4.187, 9.81], [3.969, 6.852, 8.727], [2.619, 8.9, 7.339], [6.53, 4.688, 8.045], [5.124, 3.551, 16.519], [3.13, 5.066, 12.392], [3.077, 2.262, 8.172], [6.088, 8.315, 6.991], [6.265, 6.781, 6.501], [9.644, 5.789, 9.829], [8.601, 2.563, 11.68], [3.602, 1.123, 5.514], [2.338, 4.599, 13.698], [8.343, 5.433, 6.201], [1.749, 6.509, 7.702], [7.88, 8.948, 11.572], [8.86, 7.705, 13.648], [5.746, 3.326, 8.422], [8.869, 0.837, 8.876], [5.116, 7.5, 9.722], [5.972, 8.356, 8.624], [3.092, 10.142, 5.011], [4.138, 3.494, 8.272], [4.636, 1.503, 17.992], [1.087, 8.46, 21.669], [1.136, 10.212, 23.624], [9.858, 6.02, 19.479], [2.502, 10.21, 22.149], [9.516, 9.04, 15.781], [10.783, 2.659, 13.808], [7.751, 3.203, 22.168], [8.829, 7.364, 18.533], [6.339, 1.458, 21.679], [1.878, 5.418, 15.603], [10.104, 8.757, 18.575], [10.342, 4.954, 23.26], [7.25, 3.282, 14.913], [9.194, 10.207, 23.689], [8.796, 2.631, 18.316], [6.307, 1.378, 12.073], [8.862, 4.953, 21.881], [1.638, 7.392, 14.805], [7.751, 6.704, 22.167], [3.937, 10.208, 23.684], [9.196, 6.707, 23.689], [2.502, 3.209, 22.146], [7.41, 10.228, 20.033], [6.168, 8.703, 19.55], [2.327, 3.218, 19.977], [7.761, 4.527, 17.926], [7.754, 10.205, 22.163], [9.998, 0.95, 18.445], [9.291, 2.863, 16.417], [6.381, 3.203, 23.64], [6.335, 4.953, 21.681], [2.5, 6.71, 22.149], [3.617, 8.46, 21.865], [5.093, 3.297, 19.614], [8.865, 8.455, 21.876], [10.341, 8.456, 23.259], [6.423, 4.821, 19.484], [7.205, 6.779, 19.918], [6.336, 8.449, 21.681], [9.195, 3.203, 23.693], [10.343, 1.457, 23.258], [6.381, 6.702, 23.64], [10.661, 9.985, 17.168], [1.085, 4.958, 21.668], [6.073, 1.445, 19.604], [10.307, 3.266, 19.497], [4.247, 8.207, 18.754], [1.138, 3.209, 23.625], [3.411, 10.284, 18.308], [4.544, 10.067, 16.511], [5.084, 4.957, 23.262], [6.38, 10.206, 23.63], [0.93, 4.986, 19.598], [2.478, 6.462, 19.852], [3.619, 1.458, 21.863], [1.783, 4.724, 17.779], [5.084, 8.456, 23.262], [9.848, 10.547, 13.164], [7.568, 0.522, 15.065], [1.054, 1.567, 19.606], [3.615, 4.962, 21.865], [1.137, 6.707, 23.626], [7.693, 7.895, 15.48], [1.09, 1.463, 21.667], [5.085, 1.456, 23.26], [7.567, 3.079, 20.03], [4.921, 10.306, 19.758], [8.868, 1.456, 21.873], [8.609, 4.788, 16.001], [3.938, 3.208, 23.676], [3.938, 6.71, 23.681], [7.152, 1.49, 17.843], [3.719, 8.322, 15.413], [2.041, 9.395, 17.066], [8.895, 6.71, 16.711], [4.349, 1.702, 14.642], [10.472, 5.107, 15.406], [4.673, 5.606, 18.612], [2.163, 1.504, 17.919], [9.089, 1.712, 14.262], [0.8, 3.141, 11.156], [2.172, 1.755, 14.432], [0.376, 8.936, 13.944], [2.53, 1.646, 12.371], [4.007, 6.19, 15.156], [5.525, 4.79, 14.831], [2.78, 6.869, 17.14], [0.65, 8.09, 12.042], [7.12, 8.406, 17.763], [3.494, 3.38, 17.949], [2.734, 6.511, 11.789], [2.196, 10.405, 19.966], [6.368, 10.108, 10.918], [2.457, 9.837, 14.261], [5.866, 1.434, 15.984], [5.787, 8.367, 15.01], [2.54, 3.342, 15.888]]}, "run_times": ["melt and quench of 2 cells with the learned potential PET-MAD, 64 runs (170 atoms): 4,447 to 6,312 s each on 4 vCPUs (AMD EPYC).", "r²SCAN relaxation, 128 runs (170 atoms): 335 to 3,341 s each on 16 vCPUs (AMD EPYC, Intel Xeon).", "HSE06 single point, 4 runs (170 atoms): 583 to 734 s each on 16 vCPUs (AMD EPYC)."]}